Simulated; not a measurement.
{"step": "cyclo[C(CH3)N(CH3)SiN(CH3)]* → SiN(C(CH3)(NCH3))(CH3)*", "face": "NiSi(010)", "about": "Part of a network of reactions for the thermal atomic layer deposition of NiSi on itself. The slab was cut from the crystal at rev-vdW-DF2's lattice (a = 5.156, b = 3.364, c = 5.600 Å), and is 6.7 Å thick, with its lowest 40% of atoms held and Ni and Si outermost. In rev-vdW-DF2 its surface energy is 16% above that of the lowest face that was tried, (111), at chemical potentials midway between those of the film's equilibria with its two neighbouring solids. In rev-vdW-DF2's tests of this slab with Cl, CO and an adatom, a finer k-mesh than the energies' moved an energy of adsorption by up to 0.01 eV (0.9%), a wider cell (where the site was the same) by 0.05 eV (3.9%), and more held layers by 0.03 eV (2.3%), where the percentages are of those energies' mean size. Large adsorbates in the wide cell also shift the top atoms sideways, by up to 0.5 Å, which those tests don't cover. ", "method": "Plane-wave PAW DFT in our DFT code. rev-vdW-DF2 made the structures and vibrations, from starts that learned potentials proposed, and r²SCAN+rVV10, optB88-vdW and RPBE are single points on those structures. optB88-vdW is close kin to rev-vdW-DF2, so their agreement shows little, and RPBE has no dispersion, so it binds large fragments too weakly. A star marks what is adsorbed. Each fragment is alone in its cell on a clean face, where a film that grows is crowded and rough. Energies are electronic, with no zero-point energy unless they say so. The slab is Ni40Si40, with its lowest 32 atoms held, in a cell of 1.16 nm² by 22.5 Å, with a dipole correction. Its k-mesh is 2×2 shifted for structures and 3×3 shifted for energies, which are extrapolated from a Gaussian smearing of 0.2 eV. Each energy had a search for lower electronic states. rev-vdW-DF2's also tested for a magnet, and the other methods have spin only where it found one. Wavenumbers are with the slab held still, so by the reduced mass the stretch of a bond to one of its atoms is too low, by up to about half where that atom is much the lighter. Reactants and products are each at their lowest found, and apart, from runs that aren't among those timed here. Atoms count as bonded within 1.22 times the sum of their covalent radii plus 0.1 Å, and hollows of different stacking aren't told apart.", "search": "The learned potential PET-MAD began 18 scans and 40 guesses with the bonds half made, and refined the lowest, which it also tried at 24 other places. Another learned potential climbed from 32 copies of the lowest tops. DFT tried 3 of the lowest paths, and a lower one may exist. Moves between sites and conformers are taken to be faster than the step. One calculator jumped between all these structures, which is the likely cause of any warning on its trajectory's energy.", "known_errors": ["Against 15 barriers of small molecules on Ru, Rh, Ir and NiAl, derived from measurements (three are those of functionals that match molecular beams, one of them RPBE), the mean absolute error was 0.41 eV (46% of the mean size) in rev-vdW-DF2, 0.50 (55%) in r²SCAN+rVV10, 0.35 (39%) in optB88-vdW and 0.16 (18%) in RPBE. On average rev-vdW-DF2 put the 7 from the gas 0.56 eV (77%) too low, the 5 splittings on the surface 0.29 eV (31%) too low and the 3 recombinations 0.28 eV (22%) too high. In rev-vdW-DF2, 29 differences between them of over 0.2 eV (0.87 on average) were 58% off, and 86% had the right sign. So rev-vdW-DF2 missed our pass mark (0.2 eV and 25%, with differences under 50% off and 85% right in sign). RPBE met it. Trends between faces are barely tested. No measured case had a halogen, a precursor or a large ligand, or was on Mo or a silicide.", "A random 162 steps were searched again on PET-MAD alone, about three times as hard and from another seed. In rev-vdW-DF2 its top was over 0.1 eV lower (about 14% of a typical barrier) in 24, and that much higher in 11. Only 10 of the lower ones were converged saddles that lead to the products, and those were at most 0.5 eV lower.", "As a test of the program alone, VASP made r²SCAN+rVV10 single points on the same structures for 1099 steps of smaller fragments without spin. Its barriers differed from our DFT code's by a mean 0.004 eV (0.6% of their mean size), and by at most 0.03."], "outcome": "The top is a saddle that was converged on DFT's forces, with a negative curvature along its mode. DFT relaxations from its two sides gave the structures before and after it. Those could stop at 0.05 eV/Å, so either may be a shelf and no true minimum.", "top_above_the_reactants_eV": {"rev-vdW-DF2": 0.19, "r²SCAN+rVV10": 0.19, "optB88-vdW": 0.16, "RPBE": 0.15, "range": "0.04 eV, 23% of their mean size (0.03 eV without RPBE)"}, "reaction_energy_eV": {"rev-vdW-DF2": -0.43, "r²SCAN+rVV10": -0.55, "optB88-vdW": -0.44, "RPBE": -1.01, "range": "0.58 eV, 95% of their mean size (0.12 eV without RPBE)", "signs": "agree"}, "rates": {"about": "By transition-state theory, at kT/h over the highest in free energy of the top and the two sides, with no tunnelling, diffusion or count of equivalent paths. Where two fragments meet, a constant is per site, and is to be multiplied by both coverages. The adsorbate's atoms vibrate harmonically on a rigid slab, with imaginary modes and those under 50 cm⁻¹ raised to that, which understates the entropy of what is loosely bound.", "°C": [200, 300, 400], "forward": {"rev-vdW-DF2_zero_point_change_to_the_top_eV": -0.02, "rev-vdW-DF2_prefactor_over_the_top_at_300_°C_per_s": "5.7e+12", "log10_rate_constant_per_s": {"rev-vdW-DF2": [10.9, 11.3, 11.5], "r²SCAN+rVV10": [10.9, 11.2, 11.5], "optB88-vdW": [11.3, 11.5, 11.7], "RPBE": [11.4, 11.6, 11.8], "range": [0.5, 0.4, 0.3], "range_without_RPBE": [0.4, 0.3, 0.2]}}, "backward": {"rev-vdW-DF2_zero_point_change_to_the_top_eV": -0.07, "rev-vdW-DF2_prefactor_over_the_top_at_300_°C_per_s": "6.8e+11", "log10_rate_constant_per_s": {"rev-vdW-DF2": [6.0, 7.0, 7.7], "r²SCAN+rVV10": [4.7, 5.9, 6.8], "optB88-vdW": [6.2, 7.2, 7.9], "RPBE": [0.2, 2.3, 3.7], "range": [6.0, 4.9, 4.2], "range_without_RPBE": [1.5, 1.3, 1.1]}}}, "in_rev-vdW-DF2": {"apart": {"cyclo[C(CH3)N(CH3)SiN(CH3)]*": "C to 1 Si; N to 1 Ni; Si to 2 Ni and 1 Si; N to 1 Si", "SiN(C(CH3)(NCH3))(CH3)*": "N to 1 Si; Si to 2 Ni and 4 Si"}, "along_the_path": {"before": {"eV_against_the_top_on_the_structures_mesh": -0.19, "parting_Si11–N12_Å": 2.02, "bonded": "C to 1 Si; N to 1 Ni; Si to 2 Ni and 1 Si; N to 1 Si"}, "top": {"eV_against_the_top_on_the_structures_mesh": 0.0, "parting_Si11–N12_Å": 2.65, "bonded": "C to 1 Si; N to 1 Ni; Si to 2 Ni and 1 Si; N to 1 Si"}, "after": {"eV_against_the_top_on_the_structures_mesh": -0.04, "parting_Si11–N12_Å": 3.06, "bonded": "C to 1 Si; N to 1 Ni; Si to 2 Ni and 1 Si; N to 1 Si"}}, "at_the_top": {"bonds_to_the_slab_Å": {"C5–Si(s)": [2.0], "N6–Ni(s)": [2.07], "Si11–Ni(s)": [2.3, 2.48], "Si11–Si(s)": [2.48], "N12–Si(s)": [1.77]}, "own_bonds_Å": {"C1–C5": 1.52, "C5–N6": 1.51, "N6–C7": 1.47, "N6–Si11": 1.85, "C5–N12": 1.46, "N12–C13": 1.47}, "bader_charge_e": -1.04, "bader_charges_e": {"C1": 0.02, "C5": 0.06, "N6": -1.3, "C7": 0.31, "Si11": 0.85, "N12": -1.4, "C13": 0.31}, "work_function_eV": {"clean": 5.01, "with_it": 4.11}, "d_band_centre_of_the_bonded_atoms_when_clean_eV": -1.77, "largest_move_of_a_slab_atom_Å": 0.3, "wavenumbers_cm-1": "102i 103 124 140 160 186 216 229 245 251 283 308 318 337 339 441 466 582 684 742 866 1008 1026 1067 1075 1083 1087 1117 1155 1198 1351 1385 1394 1415 1420 1428 1434 1443 1449 2901 2902 2931 2966 2972 2977 2998 3009 3017", "structure_Å": "C1 0.00 0.00 2.91; H2 -0.03 0.49 3.89; H3 -1.00 -0.40 2.69; H4 0.69 -0.85 2.97; C5 0.40 0.94 1.78; N6 1.75 1.60 1.96; C7 2.73 0.98 2.87; H8 2.34 0.95 3.90; H9 2.99 -0.04 2.54; H10 3.65 1.58 2.86; Si11 1.75 3.42 1.66; N12 -0.52 2.06 1.58; C13 -1.21 2.58 2.76; H14 -1.68 3.54 2.49; H15 -2.01 1.90 3.12; H16 -0.50 2.77 3.59; Si(s) 0.85 0.07 0.04; Ni(s) 2.51 1.70 0.04; Si(s) 0.79 5.09 0.09; Ni(s) 3.11 4.17 -0.04; Si(s) -1.23 2.46 0.01"}}, "run_times": ["a search for a fragment's poses with the learned potential PET-MAD (96 atoms): 1,203 s on 16 vCPUs (Intel Xeon).", "a search for a step's saddles with the learned potential PET-MAD (96 atoms): 877 s on 16 vCPUs (AMD EPYC).", "rev-vdW-DF2 search for a saddle and its ends in our DFT code, with the learned potential PET-MAD choosing the steps (96 atoms): 579 s on 16 vCPUs (AMD EPYC).", "rev-vdW-DF2 relaxation of a slab in our DFT code (80 atoms): 40 s on 16 vCPUs (Intel Xeon).", "rev-vdW-DF2 single point on a slab in our DFT code, with a search for lower electronic states, 3 runs (80 to 96 atoms): 25 to 343 s each on 16 vCPUs (AMD EPYC, Intel Xeon).", "r²SCAN+rVV10 single point on a slab in our DFT code, with a search for lower electronic states, 2 runs (80 to 96 atoms): 188 to 243 s each on 16 vCPUs (AMD EPYC, Intel Xeon).", "optB88-vdW single point on a slab in our DFT code, with a search for lower electronic states, 2 runs (80 to 96 atoms): 45 to 48 s each on 16 vCPUs (AMD EPYC, Intel Xeon).", "RPBE single point on a slab in our DFT code, with a search for lower electronic states, 2 runs (80 to 96 atoms): 28 to 39 s each on 16 vCPUs (AMD EPYC).", "searches for saddles and their ends with a learned potential, and not DFT (96 atoms): 14 s on one shared H100.", "rev-vdW-DF2 force constants of an adsorbate by finite differences in our DFT code, 3 runs (96 atoms): 449 to 462 s each on 16 vCPUs (AMD EPYC)."]}